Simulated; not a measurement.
{"formula": "MgPt", "space_group": "P4/mmm", "property": "electric field gradients and quadrupole couplings", "method": {"name": "r²SCAN", "program": "dft", "known_error": "These runs use's own PAW data, which differ from the ground state's."}, "notes": ["The gradients are for atoms at rest. Vzz is the tensor's principal value of largest size. A coupling is the size of eQVzz/h, for the isotope's tabulated quadrupole moment Q (Stone, IAEA, INDC(NDS)-0833, 2021).", "Spin–orbit coupling is left out, which can move the gradients at and beside Pt. In our tests it moved some heavy elements' by next to nothing, and Bi's in Bi₂Se₃ by over half.", "We haven't compared a gradient at Pt with measurement, so the known error doesn't cover it."], "caution": "Some of these results are doubtful; see the notes after them.", "structure": {"cell": {"a": 2.975, "c": 3.492}, "sites": [["Mg", "1a", 0, 0, 0], ["Pt", "1d", 0.5, 0.5, 0.5]], "relaxed_in": "r²SCAN", "starting_structure": "a calculated one from the Open Quantum Materials Database"}, "values": {"sites": {"Mg": {"Vzz_1e21_V_per_m2": -0.65, "asymmetry": 0.0, "isotope": "25Mg", "quadrupole_coupling_size_MHz": 3.12, "highest_NQR_line_MHz": 0.936}, "Pt": {"Vzz_1e21_V_per_m2": 20.3, "asymmetry": 0.0, "Vzz_axis": "along c"}}}, "ground_state": {"method": "r²SCAN", "program": "dft", "energy_above_hull_meV_per_atom": 0, "magnetic_order": "none"}, "notes_on_the_results": {"notes": ["By Löwdin's projections in the DFT code, Pt's d orbitals hold 9.41 electrons, and dxy + dx²−y² − (dxz + dyz)/2 − dz² is −0.07, with z along the axis of Vzz. These counts move charge from anions to cations, so they compare only between sites with like neighbours, and to about 0.03 electron. A positive imbalance makes Vzz more positive, but uneven p orbitals, which aren't counted, often outweigh it.", "The gradient at Pt is what is left of large parts that cancel.", "At Mg, a coarser mesh of k-points may change the gradient by up to a quarter, or by 0.04 × 10²¹ V/m² where it is small."]}, "run_times": {"this_property": ["r²SCAN single point with electric field gradients (2 atoms, 32,076 k-points): 40 s on 4 vCPUs (Intel Xeon).", "r²SCAN single point with electric field gradients on a coarser k-mesh as a check (2 atoms, 12,696 k-points): 14 s on 4 vCPUs (Intel Xeon).", "r²SCAN single point (2 atoms, 6,292 k-points): 9 s on 4 vCPUs (AMD EPYC).", "Together these used 4.2 vCPU-minutes."]}}